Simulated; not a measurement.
{"formula": "PON", "space_group": "I2_12_12_1", "property": "band gap under pressure", "method": {"name": "r²SCAN, from cells of slightly less and more volume with the shape and atoms relaxed, at 0 K", "program": "dft", "known_error": "In our tests of r²SCAN on nine mostly stiff crystals without moments, the gap's dE/d ln V was on average 1.0 eV from the measured one and its dE/dP 7 meV per GPa, though a soft crystal's error per GPa can be many times that."}, "notes": ["The remaining notes are on the crystal's structure and ground state.", "The gap in r²SCAN is typically 20 to 30% too narrow, by our tests."], "caution": "Some of these results are doubtful; see the notes after them.", "structure": {"cell": {"a": 4.449, "b": 4.777, "c": 7.024}, "sites": [["P", "4c", 0, 0.25, 0.1391], ["O", "4b", 0.25, 0.3749, 0], ["N", "4a", 0.144, 0, 0.25]], "relaxed_in": "r²SCAN", "starting_structure": "a calculated one from the Materials Project"}, "values": {"gap_slope_with_pressure_meV_per_GPa": null, "gap_slope_with_log_volume_eV": null, "least_direct_gap_slope_with_log_volume_eV": null, "hydrostatic_bulk_modulus_GPa": 53.2}, "measured": ["Measured on PON (cristobalite-type, I-42d): bulk modulus 59.8 GPa (single crystal, 298 K, fourth-order Birch-Murnaghan fit to 55 GPa, single-crystal X-ray diffraction).", "Measured on PON (cristobalite-type, I-42d): bulk modulus 83 GPa (298 K, nonhydrostatic compression, Birch-Murnaghan fit spanning a subtle transition at 12-20 GPa, synchrotron X-ray diffraction)."], "ground_state": {"method": "r²SCAN", "program": "dft", "energy_above_hull_meV_per_atom": 0, "band_gap_eV": 5.81, "magnetic_order": "none"}, "notes_on_the_results": {"notes": ["With 2% less and more volume (steps of 0.02 in ln V), and the shape and atoms relaxed, the pressure changes by +1.09 and −1.04 GPa, which is a bulk modulus of 53.2 GPa. Each 1% of volume changes a by 0.48%, b by 0.45% and c by 0.07%.", "The r²SCAN gap changes by −27 meV when squeezed and by +16 meV when stretched. Those make no single slope. The squeezed side alone gives a dE/d ln V of 1.34 eV and the stretched side 0.82, and neither counts as a result.", "The least direct gap changes by +34 meV when squeezed and by −47 meV when stretched. Those make no single slope. The squeezed side alone gives a dE/d ln V of −1.71 eV and the stretched side −2.35, and neither counts as a result."]}, "run_times": {"this_property": ["r²SCAN relaxation in a fixed cell, 6 runs (6 atoms, 576 k-points): from 9 s (2 steps) to 33 s (5 steps) on 4 vCPUs (AMD EPYC), summing to 2.1 min.", "r²SCAN single point with band energies, 3 runs (6 atoms, 5×5×5 k-mesh): from 5 s (bands at 54 k-points) to 7 s (bands at 76 k-points) on 4 vCPUs (AMD EPYC), summing to 19 s.", "Together these used 9.7 vCPU-minutes."]}}